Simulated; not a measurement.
{"formula": "CuAgAu6", "space_group": "P4/mmm", "property": "electric field gradients and quadrupole couplings", "method": {"name": "r²SCAN", "program": "dft", "known_error": "These runs use's own PAW data, which differ from the ground state's."}, "notes": ["The gradients are for atoms at rest. Vzz is the tensor's principal value of largest size. A coupling is the size of eQVzz/h, for the isotope's tabulated quadrupole moment Q (Stone, IAEA, INDC(NDS)-0833, 2021). A site's number counts its element's sites in the structure's order.", "Spin–orbit coupling is left out, which can move the gradients at and beside Au. In our tests it moved some heavy elements' by next to nothing, and Bi's in Bi₂Se₃ by over half."], "caution": "Some of these results are doubtful; see the notes after them.", "values": {"sites": {"Cu": {"Vzz_1e21_V_per_m2": null}, "Ag": {"Vzz_1e21_V_per_m2": null}, "Au1": {"Vzz_1e21_V_per_m2": -5.36, "asymmetry": 0.0, "Vzz_axis": "along c", "isotope": "197Au", "quadrupole_coupling_size_MHz": 70.8, "highest_NQR_line_MHz": 35.4}, "Au2": {"Vzz_1e21_V_per_m2": -3.6, "asymmetry": 0.0, "Vzz_axis": "along c", "isotope": "197Au", "quadrupole_coupling_size_MHz": 47.6, "highest_NQR_line_MHz": 23.8}, "Au3": {"Vzz_1e21_V_per_m2": -5.06, "asymmetry": 0.26, "Vzz_axis": "at right angles to c", "isotope": "197Au", "quadrupole_coupling_size_MHz": 66.9, "highest_NQR_line_MHz": 33.9}}}, "structure": {"cell": {"a": 4.099, "c": 7.988}, "sites": [["Cu", "1a", 0, 0, 0], ["Ag", "1b", 0, 0, 0.5], ["Au", "1c", 0.5, 0.5, 0], ["Au", "1d", 0.5, 0.5, 0.5], ["Au", "4i", 0, 0.5, 0.2412]], "relaxed_in": "r²SCAN", "starting_structure": "a calculated one from the Alexandria database"}, "ground_state": {"method": "r²SCAN", "program": "dft", "energy_above_hull_meV_per_atom": 9, "magnetic_order": "none"}, "notes_on_the_results": {"notes": ["In 10²¹ V/m², Vzz comes out as −0.01 (asymmetry 0.00) at Cu and +0.21 (asymmetry 0.00) at Ag. That isn't given as a value, since it changes much with the k-points.", "At Au3, a coarser mesh of k-points changes the gradient by 18%.", "By Löwdin's projections in the DFT code, Au1's d orbitals hold 9.75 electrons, and dxy + dx²−y² − (dxz + dyz)/2 − dz² is +0.01, with z along the axis of Vzz; Au2's d orbitals hold 9.78 electrons, and dxy + dx²−y² − (dxz + dyz)/2 − dz² is +0.02, with z along the axis of Vzz; Au3's d orbitals hold 9.77 electrons, and dxy + dx²−y² − (dxz + dyz)/2 − dz² is +0.01, with z along the axis of Vzz. These counts move charge from anions to cations, so they compare only between sites with like neighbours, and to about 0.03 electron. A positive imbalance makes Vzz more positive, but uneven p orbitals, which aren't counted, often outweigh it.", "The gradient at Au1, Au2 and Au3 is less sure than the known error says. Those of linear gold(I) were 11 to 38% too small, and those of square-planar gold(III) up to 1.9 mm/s off, most of all where the measured one is near zero."]}, "run_times": {"this_property": ["r²SCAN single point with electric field gradients (8 atoms, 2,744 k-points): 63 s on 4 vCPUs (Intel Xeon).", "r²SCAN single point with electric field gradients on a coarser k-mesh as a check (8 atoms, 1,352 k-points): 57 s on 4 vCPUs (Intel Xeon).", "r²SCAN single point (8 atoms, 648 k-points): 20 s on 4 vCPUs (AMD EPYC).", "Together these used 9.3 vCPU-minutes."]}}